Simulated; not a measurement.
{"formula": "Sc6MgNi2", "space_group": "Immm", "property": "orbital make-up of the electronic states", "method": {"name": "r²SCAN, with Löwdin's projections of the states", "program": "our DFT code", "known_error": "In our tests on 61 crystals, our DFT code and VASP agreed within 0.05 eV on a centre and 1 point on a share nine times in ten, but another choice of orbitals often changes a share by 10 to 60% of itself, and typically moves a centre by 0.1 eV, or by 0.3 for an early metal's d and 0.7 for a metal's p."}, "notes": ["Our DFT code projects the states on free atoms' orbitals, made orthogonal by Löwdin's method, and our own script averages over energy, so counts and shares are approximate.", "A shell's centre is the mean energy of the middle 80% of its filled states, over all its element's atoms, and its marks are the means around their 10% and 90% points. Its count includes its share of the bonds, so a formally empty shell has one too.", "Energies are from the Fermi level, and states are counted down to −12 eV, or −17 for Sc 3d. A shell may have gaps between its marks, so its centre is a mean and needn't be a level. Weight in a distant band can pull a mark far out, and the centre too.", "Densities of states are of both spins, and are converged to about 5%, except beside narrow peaks and in dips. Those at the Fermi level are averaged over about 0.1 eV, so beside a steep edge they take in its tail.", "The rest of the states lies in shells that aren't named, such as most elements' outer s, or in no orbital, as between the atoms. Most metals' empty p shells aren't projected on, so their neighbours' counts and shares take in part of that weight.", "The d shell of Sc is wide enough to take in part of the neighbours' states, so its weight in the filled states and at the Fermi level can be too high."], "structure": {"cell": {"a": 8.807, "b": 8.989, "c": 9.4}, "sites": [["Sc", "8l", 0, 0.2101, 0.2336], ["Sc", "8m", 0.3005, 0, 0.3207], ["Sc", "8n", 0.2891, 0.1862, 0], ["Mg", "2a", 0, 0, 0], ["Mg", "2c", 0.5, 0.5, 0], ["Ni", "4g", 0, 0.3521, 0], ["Ni", "4j", 0.5, 0, 0.1248]], "relaxed_in": "r²SCAN", "starting_structure": "a calculated one from the Alexandria database"}, "values": {"filled_shells": {"Sc 3d": {"electrons_per_atom": 1.9, "centre_eV": -1.22, "lower_mark_eV": -3.0, "upper_mark_eV": -0.1}, "Ni 3d": {"electrons_per_atom": 8.9, "centre_eV": -2.27, "lower_mark_eV": -2.9, "upper_mark_eV": -1.4}}, "states_at_the_fermi_level_per_eV_per_atom": 1.23, "mean_states_per_eV_per_atom_in_ranges_from_the_fermi_level": {"−1.5 to 0 eV": 0.87, "−0.3 to 0 eV": 1.4, "0 to 0.3 eV": 0.86, "0 to 1.5 eV": 1.25}, "shares_at_the_fermi_level_percent": {"Sc 3d": 72, "Ni 3d": 7, "the rest": 22}, "states_at_the_fermi_level_per_eV_per_atom_of_its_element": {"Sc 3d": 1.32, "Ni 3d": 0.36}}, "ground_state": {"method": "r²SCAN", "program": "our DFT code", "energy_above_hull_meV_per_atom": 26, "magnetic_order": "none"}, "notes_on_the_results": {"notes": ["Within 1.5 eV of the Fermi level the density of states, per eV and atom and averaged over about 0.1 eV, is highest (2.02) at +1.00 eV. Within 1.5 eV of the Fermi level it is lowest (0.49) at −1.15 eV."]}, "run_times": {"this_property": ["Our DFT code, r²SCAN single point with density of states (18 atoms, 6×6×6 k-mesh, 11×11×11 k-mesh for the density of states): 93 s on 16 vCPUs (AMD EPYC)."]}}